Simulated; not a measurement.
{"formula": "NaMnPuBr6", "space_group": "P-31c", "property": "refractive index and optical absorption", "method": {"name": "r²SCAN+U+rVV10 by independent particles, moved to HSE06's gap, without excitons, local fields, phonons or spin–orbit coupling", "program": "dft", "known_error": "We have no test on magnets, and in our tests on 54 other crystals with direct gaps over 1.2 eV, it missed the refractive index measured below the gap by 3% on average."}, "notes": ["Spin–orbit coupling, which is left out, splits a partly filled f shell, and may change the gap and this spectrum markedly.", "The onsets share the error of HSE06's gap. We have no test on such magnets, and in our tests on four magnetic dioxides of actinides HSE06 missed the measured gap by 0.3 eV on average.", "The remaining notes are on the crystal's structure and ground state.", "A partly filled 5f shell has several states in r²SCAN, and a calculation can end in one that is up to 0.1 eV per atom above the lowest, with another gap and another ranking of the magnetic orders.", "r²SCAN puts the filled 5f levels of plutonium too high and the empty ones too low, so the real gap may be much wider than r²SCAN's, as it was by 1.5 to 2 eV in our tests of three dioxides.", "With spin–orbit coupling a gap in r²SCAN+U+rVV10 is usually too narrow, so it needn't be nearer the real one than the gap without.", "r²SCAN+U+rVV10 can choose the wrong magnetic order, or give one to a crystal that really has none."], "caution": "Some of these results are doubtful; see the notes after them.", "values": {"refractive_index_at_long_wavelengths": 1.79, "electronic_permittivity": 3.2, "refractive_index_at_589_nm": 1.82, "refractive_index_at_589_nm_by_polarisation": {"across c": 1.83, "along c": 1.79}, "birefringence_at_long_wavelengths": 0.037, "birefringence_at_589_nm": 0.041, "abbe_number": 39, "onset_of_direct_absorption_at_1_per_μm_eV": 4.68, "onset_above_band_gap_eV": 1.31, "onset_of_direct_absorption_at_10_per_μm_eV": 5.57, "direct_absorption_at_589_nm_per_μm": 0, "efficiency_of_an_ideal_solar_cell_0.5_μm_thick_by_direct_absorption_percent": 0.3}, "structure": {"cell": {"a": 7.054, "c": 12.806}, "sites": [["Na", "2b", 0, 0, 0], ["Mn", "2c", "1/3", "2/3", 0.25], ["Pu", "2d", "2/3", "1/3", 0.25], ["Br", "12i", 0.0195, 0.3584, 0.1275]], "relaxed_in": "r²SCAN+U+rVV10 (U = 1.7 eV on Mn)", "starting_structure": "a calculated one from the Alexandria database"}, "ground_state": {"method": "r²SCAN+U+rVV10", "program": "dft", "energy_above_hull_meV_per_atom": 29, "magnetic_order": "ferrimagnetic"}, "notes_on_the_results": {"notes": ["Every transition is moved up by 2.31 eV, which makes the least direct gap 3.40 eV, as in HSE06. The band gap in HSE06 is 3.36 eV, and without phonons nothing is absorbed between the two.", "The transition across r²SCAN+U+rVV10's least direct gap, at M, is forbidden or nearly so: its Kane energy 2|p|²/m is under 0.01 eV. No transition at that point up to 3.0 eV higher has a mean Kane energy of 1 eV.", "Direct absorption that is under 1 per μm, but can still matter in a thick piece, begins at the least direct gap of 3.40 eV.", "The polarisations' onsets lie close together: their spread, from where one reaches 1 per μm to where all do, is 0.07 eV.", "Up to 10 eV, the mean ε₂, smoothed by 0.1 eV, has a peak of 1.4 at 6.3 eV.", "The shift exceeds the gap that it corrects, so the strength of the absorption near the edge is uncertain. Where that absorption is strong, the index is uncertain too, even at long wavelengths. In a magnet one shift for all transitions is crude, and those within an ion's own shell, which colour many such crystals, are missing. Its magnetic order, with its orbitals, has less symmetry than the given structure, and so adds to any difference between polarisations. Domains, or warmth, would average that part out. With Pu, spin–orbit coupling could lower the edge by anything from almost nothing to about 1.2 eV, and no value from this spectrum is corrected for that. If p, d or f levels of Pu form a band edge, spin–orbit coupling mixes them, which can brighten a weak or forbidden transition, though not one that parity forbids. r²SCAN+U+rVV10 misplaces the f levels of Pu, so the transitions from or to them are unreliable.", "The order of its spins splits polarisations that the given structure makes alike, so the spread of the onsets is unsure, and the birefringence may owe something to that order.", "The remaining notes are on the crystal's structure and ground state.", "The ground state's moments on plutonium are the spins alone, without the orbital moments that spin–orbit coupling brings. The real moments on plutonium, and their order, may be quite different, or they may vanish.", "Its opposed Mn and Pu moments are equal, as in an antiferromagnet, and it counts as ferrimagnetic only because the cell that was calculated lacks the symmetry that relates their sites in the structure that is given.", "A distortion to a lower symmetry shifts atoms by up to 0.03 Å, which is averaged out in the structure that is given."]}, "run_times": {"this_property": ["HSE06 single point with band energies (18 atoms, 18 k-points, bands at 5 k-points, spin-polarised): 12 min on 16 vCPUs (AMD EPYC).", "HSE06 single point with band energies (18 atoms, 18 k-points, bands at 5 k-points, spin-polarised): 29 min on 32 vCPUs (Intel Xeon).", "PBEsol+U single point, 2 runs (18 atoms, 4 k-points, spin-polarised): 33 to 36 s each on 4 vCPUs (Intel Xeon).", "PBEsol+U search for the lowest filling of the orbitals (18 atoms, 4 k-points, spin-polarised, light settings): 6.5 min on 4 vCPUs (Intel Xeon).", "r²SCAN+U+rVV10 single point with independent-particle optics, 2 runs (18 atoms, 75 k-points, spin-polarised): 5.8 min (1 k-point for the optics, 63 empty bands) and 14 min (131 empty bands, k·p interpolation between the k-points) on 16 vCPUs.", "Together these used 24 vCPU-hours."]}}